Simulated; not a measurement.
{"formula": "HgZnTe2", "space_group": "Cm", "property": "lattice thermal conductivity", "of": {"temperature_K": 600}, "method": {"name": "the phonons' Boltzmann equation with three-phonon, four-phonon and isotope scattering, and wave-like tunnelling between branches, on forces from r²SCAN+rVV10", "program": "The DFT code, phono3py 4.13 and FourPhonon 1.3, with our own scripts for the force constants", "known_error": "In our tests near 300 K, some in PBEsol, crystals that were too anharmonic for this method or had imaginary modes came out at 0.3 to 4 times the measured value."}, "notes": ["Hg and Zn are ordered here on sites with like surroundings, over which a real sample may mix them at random. The conductivity is the ordered model's. Scattering by disorder is left out, so the disordered alloy's may be several times lower, above all where it mixes unlike masses.", "An element's sites are numbered in the order in which the structure lists them.", "Wavevectors q are in the reciprocal axes of the conventional cell.", "The values leave out spin–orbit coupling.", "The remaining notes are on the crystal's structure and ground state.", "The ground state's two gaps alone don't show whether spin–orbit coupling has inverted the bands.", "Without spin–orbit coupling, a narrow gap in r²SCAN+rVV10 of a compound of Sb, Te, Hg or Tl can be too wide as well as too narrow.", "With spin–orbit coupling a gap in r²SCAN+rVV10 is usually too narrow, unless the bands are inverted, so it needn't be nearer the real one than the gap without."], "caution": "Some of these results are doubtful; see the notes after them.", "structure": {"cell": {"a": 14.747, "b": 4.436, "c": 7.739, "beta": 99.67}, "sites": [["Hg", "2a", 0, 0, 0], ["Hg", "2a", 0.2449, 0, 0.7335], ["Zn", "2a", 0.4938, 0, 0.4837], ["Zn", "2a", 0.7486, 0, 0.2426], ["Te", "2a", 0.194, 0, 0.0683], ["Te", "2a", 0.4384, 0, 0.7892], ["Te", "2a", 0.6747, 0, 0.5302], ["Te", "2a", 0.9301, 0, 0.3169]], "relaxed_in": "r²SCAN+rVV10", "starting_structure": "a calculated one from the Alexandria database"}, "values": {"conductivity_W_per_m_K": null}, "ground_state": {"method": "r²SCAN+rVV10", "program": "dft", "energy_above_hull_meV_per_atom": 8, "magnetic_order": "none"}, "notes_on_the_results": {"notes": ["The conductivity isn't settled, since in displacements as large as thermal motion's at 600 K the cubic forces are 34.8% of the harmonic ones, and we trust force constants of the lattice at rest only up to 30%. The fitted force constants give no imaginary phonon.", "Its phonons' widths are on average 11.2% of their frequencies, where we trust this perturbation theory only up to 8%. Without four-phonon scattering, whose calculated rates are unsure once they are so high, the mean width would be 6.1%. The solution itself came to 0.46 W/(m K), as a mean over directions. That and the figures below may be far off, and count as no values. In our tests, crystals that were too anharmonic mostly came out at 0.4 to 0.9 times their measured conductivities, but CuI at 4 times. The force constants were fitted to the forces in 178 randomly displaced supercells, with Born charges found by perturbation theory with r²SCAN.", "By direction, the solution came to 0.41 W/(m K) along a, 0.57 along b and 0.42 along c, and its principal values are 0.39, 0.43 and 0.57. The lowest lies 26° from the normal to b and c.", "The heat capacity is 1.32 MJ/(m³ K). In displacements as large as classical thermal motion's, the cubic forces are 35% of the harmonic ones. The strongest bonds set that figure, which says little of a loosely held atom. Over all the modes, most of which carry little heat, the phonons' widths are on average 11.2% of their frequencies, and would be 6.1% without four-phonon scattering. Four-phonon collisions make 43% of the scattering of those that carry the heat.", "Half of the heat is carried by phonons below 26 cm⁻¹, and nine tenths below 77, in a spectrum that reaches 192 and whose widest gap runs from 149 to 164. Half is carried by free paths of over 4.7 nm, in modes that hold 1.0% of the heat capacity. Half is carried by phonons that are faster than 1.5 km/s, and half by those that live longer than 2.9 ps. These medians follow whichever modes still carry the heat, so more scattering can raise them.", "By frequency, in steps of 10 cm⁻¹ from zero, the shares of the heat are 19, 21, 12, 8, 7, 10, 8, 6 and 4%, with 4% above 90. By branch, counted from the lowest at each wavevector, the first 6 carry 19, 23, 4, 8, 3 and 4%, and the other 18 together 39%.", "These are the 8 modes with the largest shares of the heat on this mesh of 1,350 wavevectors, each with its number of equivalent wavevectors, its frequency, speed and lifetime, and their joint share: branch 2 at q = (1/5, 0, 0), ×2, 7 cm⁻¹, 1.5 km/s, 140 ps, 3.9%; branch 1 at q = (1/5, 1/15, 0), ×4, 9 cm⁻¹, 1.6 km/s, 43 ps, 2.6%; branch 2 at q = (0, 1/15, 1/9), ×4, 12 cm⁻¹, 2.1 km/s, 24 ps, 2.5%; branch 1 at q = (0, 0, 1/9), ×2, 8 cm⁻¹, 1.7 km/s, 58 ps, 2.2%; branch 2 at q = (0, 1/15, 0), ×2, 10 cm⁻¹, 1.9 km/s, 43 ps, 2.2%; branch 2 at q = (1/5, 1/15, 0), ×4, 12 cm⁻¹, 1.8 km/s, 27 ps, 2.1%; branch 1 at q = (0, 1/15, 0), ×2, 6 cm⁻¹, 1.2 km/s, 100 ps, 2.0%; branch 1 at q = (1/5, 0, 0), ×2, 7 cm⁻¹, 1.5 km/s, 74 ps, 2.0%. The modes nearest Γ also stand for the longer waves that the mesh misses, so their shares, and those of the lowest frequencies, depend on the mesh. The four-phonon rates are sampled at random, so the lifetime and share of a mode that is scattered mostly that way can be far off.", "It would be 96% higher without four-phonon scattering, the same with one isotope of each element, and 1% lower by relaxation times, which treat every collision as resisting the flow. The rise without four-phonon scattering is more than those collisions' share suggests, partly since it rests on modes with little other scattering, which are sampled coarsely. Tunnelling between modes gives 27% of it, or 0.13 W/(m K), which is left out of the shares of the heat above. Our own correction for the longest sound waves, which phono3py's mesh samples poorly, gives 9% of the conductivity. In grains of 100 nm, whose walls scatter every phonon, it is 0.40 W/(m K), or 87% as much. That includes 0.13 W/(m K) of tunnelling, which was calculated again with the walls' scattering added to the modes' widths. Of the heat in those grains, tunnelling aside, half is carried below 37 cm⁻¹ and nine tenths below 81, and the lowest three branches carry 36%. With tunnelling, the conductivity within such a grain is 0.33 W/(m K) along a, 0.51 along b and 0.36 along c. Tunnelling isn't calculated again for the mean values without four-phonon scattering and with one isotope of each element, but is held at 0.13 W/(m K).", "By the fitted force constants, the lowest optical mode at Γ is 17 cm⁻¹, moving the atoms mostly along b, with 73% of its kinetic energy on Hg (42% on Hg1 and 32% on Hg2) and 26% on Te (14% on Te2 and 11% on Te3); and the lowest mode of the waves that double the cell, at the zone-boundary point q = (1, 0, 0), is 14 cm⁻¹, moving the atoms mostly along b, with 74% of its kinetic energy on Hg (51% on Hg1 and 24% on Hg2) and 26% on Te (18% on Te2). Under 40 cm⁻¹ the fit can be off by tens of cm⁻¹, and can hide a weak instability. A mode can be low because its atoms are heavy, so these shares needn't show which atom is held most loosely.", "At 600 K its phonons are strongly damped. Heat then also shifts their frequencies, which is left out, and can change the value by a third or more.", "A separate calculation of its harmonic spectrum, by frozen waves, found no imaginary mode at its own wavevectors."]}, "run_times": {"this_property": ["Drawing of randomly displaced supercells: 2 s on 4 vCPUs (Intel Xeon).", "r²SCAN+rVV10 single point, 162 runs: from 4 s (24 atoms, 12 k-points) to 31 s (40 atoms, 9 k-points) on 16 vCPUs, summing to 34 min.", "r²SCAN+rVV10 single point, 20 runs (24 atoms): from 16 s (2×2×2 k-mesh) to 25 s (8 k-points) on 4 vCPUs, summing to 7.7 min.", "r²SCAN DFPT permittivity and Born charges with their ground state (8 atoms, 160 k-points, further k-points of its own for the field's response): 2.3 min on 16 vCPUs (AMD EPYC).", "phono3py and FourPhonon, phonon Boltzmann transport with three-phonon scattering and randomly sampled four-phonon processes, after a fit of force constants to given forces (8 atoms, 1,350 three-phonon q-points): 5.4 min on 16 vCPUs (Intel Xeon).", "Together these used 12 vCPU-hours."]}}